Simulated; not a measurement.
{"formula": "Ti2Pd8Sb", "space_group": "C2/m", "property": "orbital make-up of the electronic states", "method": {"name": "r²SCAN, with Löwdin's projections of the states", "program": "our DFT code", "known_error": "In our tests on 61 crystals, our DFT code and VASP agreed within 0.05 eV on a centre and 1 point on a share nine times in ten, but another choice of orbitals often changes a share by 10 to 60% of itself, and typically moves a centre by 0.1 eV, or by 0.3 for an early metal's d and 0.7 for a metal's p."}, "notes": ["Our DFT code projects the states on free atoms' orbitals, made orthogonal by Löwdin's method, and our own script averages over energy, so counts and shares are approximate.", "A shell's centre is the mean energy of the middle 80% of its filled states, over all its element's atoms, and its marks are the means around their 10% and 90% points. Its count includes its share of the bonds, so a formally empty shell has one too.", "Energies are from the Fermi level, and states are counted down to −12 eV, or −17 for Ti 3d, Sb 5s and Sb 5p. A shell may have gaps between its marks, so its centre is a mean and needn't be a level. Weight in a distant band can pull a mark far out, and the centre too.", "Densities of states are of both spins, and are converged to about 5%, except beside narrow peaks and in dips. Those at the Fermi level are averaged over about 0.1 eV, so beside a steep edge they take in its tail.", "The rest of the states lies in shells that aren't named, such as most elements' outer s, or in no orbital, as between the atoms. Most metals' empty p shells aren't projected on, so their neighbours' counts and shares take in part of that weight.", "These states are calculated without spin–orbit coupling, which would split Sb 5p."], "structure": {"cell": {"a": 14.099, "b": 4.025, "c": 6.264, "beta": 105.77}, "sites": [["Ti", "4i", 0.2837, 0, 0.3398], ["Pd", "4i", 0.0987, 0, 0.465], ["Pd", "4i", 0.1796, 0, 0.9204], ["Pd", "4i", 0.3431, 0, 0.7767], ["Pd", "4i", 0.4569, 0, 0.2649], ["Sb", "2a", 0, 0, 0]], "relaxed_in": "r²SCAN", "starting_structure": "a calculated one from the Alexandria database"}, "values": {"filled_shells": {"Ti 3d": {"electrons_per_atom": 2.6, "centre_eV": -2.63, "lower_mark_eV": -5.0, "upper_mark_eV": -0.3}, "Pd 4d": {"electrons_per_atom": 9.3, "centre_eV": -3.29, "lower_mark_eV": -5.1, "upper_mark_eV": -1.5}, "Sb 5s": {"electrons_per_atom": 1.6, "centre_eV": -10.01, "lower_mark_eV": -11.3, "upper_mark_eV": -2.2}, "Sb 5p": {"electrons_per_atom": 3.3, "centre_eV": -4.41, "lower_mark_eV": -6.4, "upper_mark_eV": -0.8}}, "states_at_the_fermi_level_per_eV_per_atom": 0.55, "mean_states_per_eV_per_atom_in_ranges_from_the_fermi_level": {"−1.5 to 0 eV": 0.67, "−0.3 to 0 eV": 0.55, "0 to 0.3 eV": 0.57, "0 to 1.5 eV": 0.75}, "shares_at_the_fermi_level_percent": {"Pd 4d": 35, "Ti 3d": 34, "Sb 5p": 7, "Sb 5s": 1, "the rest": 23}, "states_at_the_fermi_level_per_eV_per_atom_of_its_element": {"Ti 3d": 1.03, "Pd 4d": 0.26, "Sb 5s": 0.07, "Sb 5p": 0.4}}, "ground_state": {"method": "r²SCAN", "program": "our DFT code", "energy_above_hull_meV_per_atom": 72, "magnetic_order": "none"}, "notes_on_the_results": {"notes": ["Within 1.5 eV of the Fermi level the density of states, per eV and atom and averaged over about 0.1 eV, is highest (1.37) at the lower end of that range. Within 1.5 eV of the Fermi level it is lowest (0.46) at −0.75 eV."]}, "run_times": {"this_property": ["Our DFT code, r²SCAN single point with density of states (11 atoms, 486 k-points, 3,179-point k-mesh for the density of states): 54 s on 16 vCPUs (AMD EPYC)."]}}